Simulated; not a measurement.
{"formula": "Mn3Co3Ga2", "space_group": "Pmmm", "property": "relaxed structure and formation energy", "method": {"name": "r²SCAN", "program": "dft", "known_error": "On magnetic metals in our tests, it missed measured formation enthalpies by 0.08 eV per atom and volumes by 2% on average. Its competing phases and elements may have used one too. Put on one zero, their energies agreed within 0.13 meV per atom in nine of ten, but about one magnetic run in fifty ended in another state."}, "notes": ["A learned potential took the relaxation's first steps, and DFT finished it. No distortion of lower symmetry was looked for, except any that an order of spins or orbitals brings, so the crystal may be unstable against one.", "The hull is built from a list of measured and predicted phases of these elements, in the same method. Most of those were relaxed by a learned potential and then loosely by DFT, which in a few left the potential's cell as it was.", "In our tests the cohesive energies of 22 transition metals missed by 0.4 eV per atom on average, and a compound carries its elements' errors in proportion.", "The states at the Fermi level are averaged over about 0.1 eV.", "A label such as Mn1 counts that element's sites, in the structure's order.", "The formation energy is relative to antiferromagnetic δ-Mn (lower in r²SCAN than its usual form), ferromagnetic fcc Co (lower in r²SCAN than its usual form) and α-Ga.", "Our list of phases has no other structure of this formula, so none was compared.", "r²SCAN puts the magnetic metals Cr, Fe and Co too low in energy beside many of their compounds, so one that has been made can seem unstable, most of all where that element is among its competing phases. In our tests, the formation energies of CoSb, Co₂P, Zr₂Co, HfCo₂, FeGe, FeSi and Cr₃Si lay about 0.1 to 0.2 eV per atom above measured ones, but those of Pt's alloys with Cr or Fe (CrPt₃, FePt, FePt₃ and Fe₃Pt) lay about as far below.", "r²SCAN can give a metal moments that are too large, or that the real one lacks, and can choose the wrong order.", "r²SCAN's large moments on Mn made several metals' volumes over 5% too large in our tests."], "caution": "Some of these results are doubtful; see the notes after them.", "values": {"formation_energy_eV_per_atom": -0.209, "energy_above_hull_meV_per_atom": 41, "cohesive_energy_eV_per_atom": 3.9, "band_gap_eV": 0.0, "states_at_fermi_level_per_eV_per_atom": 0.53, "unenhanced_sommerfeld_coefficient_mJ_per_K2_per_mol_of_atoms": 1.26, "density_g_per_cm3": 7.82, "volume_Å3_per_atom": 12.76, "magnetic_order": "ferromagnetic", "kind_of_order_is_decided_in_this_method": false, "net_moment_μB_per_formula_unit": 15.36, "dimensions_of_bonding": 3, "is_polar": false, "nearest_neighbours_Å": {"Mn–Co": 2.52, "Co–Ga": 2.55}, "neighbours": {"Mn1": "4 Co at 2.60 Å, 4 Ga at 2.63 Å and 4 Mn at 2.76 Å [cuboctahedron]", "Mn2": "6 Co (2 at 2.52, 2 at 2.64 and 2 at 2.65 Å), 4 Ga at 2.60 Å and 2 Mn at 2.76 Å [cuboctahedron]", "Co1": "4 Ga at 2.55 Å, 4 Co at 2.60 Å and 4 Mn at 2.64 Å [cuboctahedron]", "Co2": "8 Mn (4 at 2.60 and 4 at 2.65 Å) and 4 Ga at 2.74 Å [cuboctahedron]", "Co3": "4 Mn at 2.52 Å, 4 Co at 2.60 Å and 4 Ga at 2.66 Å [cuboctahedron]", "Ga": "6 Co (2 at 2.55, 2 at 2.66 and 2 at 2.74 Å) and 6 Mn (4 at 2.60 and 2 at 2.63 Å) [cuboctahedron]"}, "shortest_distances_of_other_pairs_Å": {"Ga–Ga": 3.51}, "lowest_mixture_of_other_formulas": [{"formula": "Mn2CoGa", "space_group": "Cmcm", "share_of_atoms": 0.583, "formation_energy_eV_per_atom": -0.277, "structure_is_from": "our own calculations"}, {"formula": "Mn4Co11Ga5", "space_group": "R-3m", "share_of_atoms": 0.417, "formation_energy_eV_per_atom": -0.213, "structure_is_by_analogy": true}], "energy_above_that_mixture_meV_per_atom": 41}, "structure": {"cell": {"a": 3.832, "b": 3.508, "c": 7.598}, "sites": [["Mn", "1a", 0, 0, 0], ["Mn", "2s", 0.5, 0, 0.2618], ["Co", "1c", 0, 0, 0.5], ["Co", "1f", 0.5, 0.5, 0], ["Co", "1h", 0.5, 0.5, 0.5], ["Ga", "2r", 0, 0.5, 0.2572]], "relaxed_in": "r²SCAN", "before_relaxation": {"source": "a calculated one from the Alexandria database", "space_group": "Pmmm", "cell": {"a": 3.96, "b": 4.02, "c": 6.061}, "sites": [["Mn", "1a", 0, 0, 0], ["Mn", "2s", 0.5, 0, 0.2543], ["Co", "1c", 0, 0, 0.5], ["Co", "1f", 0.5, 0.5, 0], ["Co", "1h", 0.5, 0.5, 0.5], ["Ga", "2r", 0, 0.5, 0.2586]]}}, "notes_on_the_results": {"notes": ["The crystal's relaxation moved far from the starting structure.", "The magnetic order is undecided, since the lowest states are too close to rank with confidence."]}, "run_times": {"relaxation_and_ground_state": ["The learned potential PET-OMat, first guess at the structure, which DFT may not use (8 atoms): 8 s on 4 vCPUs (Intel Xeon).", "r²SCAN single point, 34 runs (spin-polarised): from 10 s (8 atoms, 432 k-points, light settings) to 4.1 min (16 atoms, 216 k-points, light settings) on 4 vCPUs, summing to 28 min.", "r²SCAN single point (16 atoms, 224 k-points, spin-polarised, light settings): 12 s on 16 vCPUs (AMD EPYC).", "r²SCAN single point (16 atoms, 243 k-points, spin-polarised, light settings): 4 s on one H100 GPU.", "r²SCAN relaxation, 3 runs (8 atoms, spin-polarised): from 4 s (864 k-points, 4 steps) to 6 s (392 k-points, 15 steps) on one H100 GPU, summing to 14 s.", "r²SCAN relaxation, 5 runs (8 atoms, spin-polarised): from 30 s (392 k-points, 4 steps) to 78 s (360 k-points, 13 steps) on 4 vCPUs, summing to 4.8 min.", "r²SCAN single point, 6 runs (spin-polarised): from 50 s (8 atoms, 432 k-points, light settings) to 3.0 min (16 atoms, 216 k-points, light settings) on 4 vCPUs, summing to 12 min.", "r²SCAN single point, 7 runs (spin-polarised, light settings): from 43 s to 4.9 min (both of those: 8 atoms, 480 k-points) on 16 vCPUs, summing to 17 min.", "r²SCAN single point, 4 runs (spin-polarised, light settings): from 26 s (8 atoms, 480 k-points) to 70 s (16 atoms, 224 k-points) on one H100 GPU, summing to 3.3 min.", "r²SCAN single point, with its SCF unconverged, 10 runs (spin-polarised, light settings): from 2.3 min (8 atoms, 432 k-points) to 13 min (8 atoms, 480 k-points) on 4 vCPUs, summing to 67 min.", "r²SCAN relaxation (8 atoms, 360 k-points, spin-polarised, 6 steps): 8.7 min on 4 vCPUs (Intel Xeon Platinum 8175M).", "r²SCAN single point with band energies (8 atoms, 900 k-points, bands at 342 k-points, spin-polarised): 4 s on one H100 GPU.", "Together these used 13 vCPU-hours and 3.7 min of an H100."]}}